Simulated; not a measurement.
{"formula": "AgGaSiSe4", "space_group": "I-4", "property": "effective masses", "method": {"name": "r²SCAN+rVV10 without spin–orbit coupling or phonons, as the bare bands' conductivity masses, averaged over each edge's carriers at 300 K", "program": "The DFT code and BoltzTraP2 26.3.1", "known_error": "In our tests against HSE06 with spin–orbit coupling, r²SCAN's mean masses were 8% off for the electrons of 12 semiconductors and 13% off for the holes of nine, which were mostly too light."}, "notes": ["A carrier's mass is the harmonic mean over directions.", "The distance to the next band is the least at one k-point, among the states within 0.1 eV of the edge.", "Coordinates of k are in the reciprocal axes of the conventional cell.", "The remaining notes are on the crystal's structure and ground state.", "r²SCAN+rVV10 puts Cu's and Ag's filled d levels too high, so such a compound's gap is typically 0.6 to 1.1 eV too narrow, and can close."], "structure": {"cell": {"a": 5.913, "c": 9.972}, "sites": [["Ag", "2a", 0, 0, 0], ["Ga", "2b", 0, 0, 0.5], ["Si", "2c", 0, 0.5, 0.25], ["Se", "8g", 0.2249, 0.2444, 0.3587]], "relaxed_in": "r²SCAN+rVV10", "starting_structure": "a calculated one from the Alexandria database"}, "values": {"electron_mass_mₑ": 0.24, "electron_masses_by_direction_mₑ": {"in the ab plane": 0.19, "along c": 0.43}, "electron_density_of_states_mass_mₑ": 0.24, "effective_density_of_conduction_states_at_300_K_per_cm3": 3e+18, "conduction_bottom_at": "Γ", "distance_to_the_next_conduction_band_eV": 1.04, "hole_mass_mₑ": 1.6, "hole_masses_by_direction_mₑ": {"in the ab plane": 1.6, "along c": 1.8}, "hole_density_of_states_mass_mₑ": 5.8, "effective_density_of_valence_states_at_300_K_per_cm3": 3.5e+20, "valence_top_at": "near k = (0.64, 0.15, 0)", "distance_to_the_next_valence_band_eV": 0.27}, "ground_state": {"method": "r²SCAN+rVV10", "program": "dft", "energy_above_hull_meV_per_atom": 0, "magnetic_order": "none"}, "run_times": {"this_property": ["r²SCAN+rVV10 single point with band energies, 3 runs (7 atoms, 4×4×4 k-mesh): from 8 s (bands at 1 k-point) to 22 s (bands at 93 k-points) on 4 vCPUs (AMD EPYC), summing to 43 s.", "r²SCAN+rVV10 single point with band energies, 4 runs (7 atoms, 4×4×4 k-mesh): from 14 s (bands at 320 k-points) to 21 s (bands at 264 k-points) on 16 vCPUs (AMD EPYC), summing to 74 s.", "BoltzTraP2, band interpolation and Boltzmann transport (7 atoms, 4 bands, 644 irreducible k-points): 32 s on 4 vCPUs (AMD EPYC).", "Together these used 25 vCPU-minutes."]}}